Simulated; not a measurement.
{"formula": "Ca3LuTi4O12", "space_group": "Pm", "property": "relaxed structure and formation energy", "method": {"name": "r²SCAN+U (U = 1.4 eV on Ti)", "program": "dft", "known_error": "On oxides and halides with a U in our tests, it missed measured formation enthalpies by 0.03 eV per atom and volumes by 1% on average. Its competing phases and elements may have used any of our builds. Put on one zero, their energies agreed within 0.13 meV per atom in nine of ten, but about one magnetic run in fifty ended in another state."}, "notes": ["A learned potential took the relaxation's first steps, and DFT finished it. No distortion of lower symmetry was looked for, except any that an order of spins or orbitals brings, so the crystal may be unstable against one.", "The hull is built from a list of measured and predicted phases of these elements, in the same method. Most of those were relaxed by a learned potential and then loosely by DFT, which in a few left the potential's cell as it was.", "The energies of the metals with a U, and of O₂, F₂ and Cl₂, each have a shift that is fitted to measured formation enthalpies.", "The states at the Fermi level are averaged over about 0.1 eV.", "A label such as Ca1 counts that element's sites, in the structure's order.", "The formation energy is relative to fcc Ca, hcp Lu (ferromagnetic in r²SCAN, unlike the real metal; the moments lower that metal by about 25 meV per Lu atom), Ti's fitted energy and O₂'s fitted energy.", "Our list of phases has no other structure of this formula, so none was compared.", "r²SCAN+U can choose the wrong magnetic order, or give one to a crystal that really has none."], "caution": "Some of these results are doubtful; see the notes after them.", "values": {"formation_energy_eV_per_atom": -3.48, "energy_above_hull_meV_per_atom": 2, "band_gap_eV": 0.0, "states_at_fermi_level_per_eV_per_atom": 0.16, "unenhanced_sommerfeld_coefficient_mJ_per_K2_per_mol_of_atoms": 0.38, "density_g_per_cm3": 5.05, "volume_Å3_per_atom": 11.16, "magnetic_order": "ferromagnetic", "kind_of_order_is_decided_in_this_method": true, "net_moment_μB_per_formula_unit": 1.0, "dimensions_of_bonding": 3, "is_polar": true, "nearest_neighbours_Å": {"Ti–O": 1.95, "Lu–O": 2.22, "Ca–O": 2.31}, "neighbours": {"Ca1 and Ca2": "8 O at 2.32 to 2.74 Å [1 more O at 3.06 to 3.08 Å]", "Ca3": "8 O at 2.31 to 2.63 Å [1 more O at 3.10 Å]", "Lu": "8 O at 2.22 to 2.60 Å [1 more O at 3.20 Å]", "Ti1 and Ti2": "6 O at 1.95 to 2.02 Å [TiO₆ octahedron, angles 85 to 93°]", "O1 and O2": "2 Ti at 1.96 Å (151 to 153° apart) and 2 Ca at 2.32 to 2.40 Å", "O3 and O4": "2 Ti at 1.97 to 2.00 Å (146 to 151° apart), 1 Lu at 2.22 to 2.26 Å and 1 Ca at 2.31 to 2.42 Å", "O5": "2 Ti at 1.96 and 1.98 Å (153° apart), 2 Ca at 2.35 and 2.58 Å and 1 Lu at 2.60 Å", "O6": "2 Ti at 1.95 and 1.96 Å (150° apart) and 3 Ca (1 at 2.33, 1 at 2.62 and 1 at 2.63 Å)", "O7": "2 Ti at 1.99 and 2.00 Å (152° apart), 2 Ca at 2.35 and 2.74 Å and 1 Lu at 2.43 Å", "O8": "2 Ti at 2.00 and 2.02 Å (146° apart), 1 Lu at 2.28 Å and 2 Ca at 2.56 and 2.70 Å"}, "shortest_distances_of_other_pairs_Å": {"Lu–Ti": 3.08, "Ca–Ti": 3.11, "Ca–Lu": 3.68, "Ca–Ca": 3.72, "Ti–Ti": 3.78}, "lowest_mixture_of_other_formulas": [{"formula": "CaTiO3", "space_group": "Pnma", "share_of_atoms": 0.643, "formation_energy_eV_per_atom": -3.455, "structure_is_from": "the Materials Project"}, {"formula": "CaTi2O4", "space_group": "Cmcm", "share_of_atoms": 0.15, "formation_energy_eV_per_atom": -3.281, "structure_is_from": "the Materials Project"}, {"formula": "Lu3Ti4O12", "space_group": "Pnma", "share_of_atoms": 0.136, "formation_energy_eV_per_atom": -3.583, "structure_is_by_analogy": true}, {"formula": "Lu2O3", "space_group": "Ia-3", "share_of_atoms": 0.071, "formation_energy_eV_per_atom": -3.949, "structure_is_from": "the Materials Project"}], "energy_above_that_mixture_meV_per_atom": 2}, "structure": {"cell": {"a": 5.33, "b": 7.625, "c": 5.49, "beta": 90.19}, "sites": [["Ca", "1a", 0, 0, 0], ["Ca", "1a", 0.4786, 0, 0.4939], ["Ca", "1b", 0.5024, 0.5, 0.5969], ["Lu", "1b", 0.9762, 0.5, 0.111], ["Ti", "2c", 0.4876, 0.2492, 0.0446], ["Ti", "2c", 0.9939, 0.2491, 0.5496], ["O", "1a", 0.5707, 0, 0.0675], ["O", "1a", 0.9057, 0, 0.5718], ["O", "1b", 0.0772, 0.5, 0.5119], ["O", "1b", 0.3822, 0.5, 0.0208], ["O", "2c", 0.1929, 0.2107, 0.2499], ["O", "2c", 0.2923, 0.2069, 0.7481], ["O", "2c", 0.7024, 0.3017, 0.3321], ["O", "2c", 0.7967, 0.3051, 0.8488]], "relaxed_in": "r²SCAN+U (U = 1.4 eV on Ti)", "before_relaxation": {"source": "a guess, made by putting other elements into another crystal's structure, and relaxing or resizing it with learned potentials", "space_group": "Pm", "cell": {"a": 5.327, "b": 7.614, "c": 5.481, "beta": 90.19}, "sites": [["Ca", "1a", 0, 0, 0], ["Ca", "1a", 0.4805, 0, 0.4943], ["Ca", "1b", 0.5027, 0.5, 0.5924], ["Lu", "1b", 0.9768, 0.5, 0.1088], ["Ti", "2c", 0.4884, 0.2496, 0.0424], ["Ti", "2c", 0.9945, 0.2493, 0.5482], ["O", "1a", 0.5701, 0, 0.0665], ["O", "1a", 0.9081, 0, 0.5693], ["O", "1b", 0.0774, 0.5, 0.5093], ["O", "1b", 0.3844, 0.5, 0.017], ["O", "2c", 0.1948, 0.213, 0.2476], ["O", "2c", 0.2923, 0.2079, 0.7459], ["O", "2c", 0.7042, 0.3015, 0.3289], ["O", "2c", 0.7967, 0.3047, 0.8453]]}}, "notes_on_the_results": {"notes": ["Through its 8 O, Ca1 shares faces with 2 Ti, edges with 2 Ca, 2 Lu and 4 Ti, and corners with 6 Ca and 2 Ti. Through its 8 O, Ca2 shares faces with 2 Ti, edges with 4 Ca and 4 Ti, and corners with 2 Ca, 4 Lu and 2 Ti. Through its 8 O, Ca3 shares faces with 2 Ti, edges with 2 Ca, 2 Lu and 4 Ti, and corners with 4 Ca, 2 Lu and 2 Ti. Through its 8 O, Lu shares faces with 2 Ti, edges with 4 Ca and 4 Ti, and corners with 6 Ca and 2 Ti. Through its 6 O, Ti1 shares faces with 2 Ca, edges with 2 Ca and 2 Lu, and corners with 2 Ca and 6 Ti (Ti–O–Ti 146 to 153°). Through its 6 O, Ti2 shares faces with 1 Ca and 1 Lu, edges with 4 Ca, and corners with 1 Ca, 1 Lu and 6 Ti (Ti–O–Ti 146 to 153°).", "The relaxed crystal is itself among the listed phases, one built by analogy with a form of Ca₃YTi₄O₁₂.", "Occupations of the d shells' natural orbitals, out of 1 for each spin, with U = 1.4 eV on Ti: Ti1, majority 0.31, 0.28 × 2, 0.22, 0.19 and minority 0.27 × 2, 0.15, 0.14 × 2; Ti2, majority 0.30, 0.28 × 2, 0.23, 0.18 and minority 0.27 × 2, 0.15 × 2, 0.14.", "The electrons with a U may settle in several states, and this is the lowest that a search found in this cell.", "Its Fermi level lies about 0.6 eV above a gap of about 2.9 eV, with 1 electron between them for every 20 atoms.", "The crystal comes out as a metal with its U, which suits insulators: a U favours moments, and an order of charges or orbitals that would open a gap can be missed."]}, "run_times": {"relaxation_and_ground_state": ["The learned potential PET-MAD, first guess at the structure, which DFT may not use (20 atoms): 10 s on 4 vCPUs (AMD EPYC).", "r²SCAN+U single point, 5 runs (20 atoms): from 31 s (24 k-points, spin-polarised, light settings) to 71 s (36 k-points, spin-polarised) on 4 vCPUs (Intel Xeon), summing to 3.8 min.", "r²SCAN+U single point, 39 runs (spin-polarised): from 16 s (20 atoms, 144 k-points, light settings) to 4.4 min (40 atoms, 256 k-points) on 16 vCPUs, summing to 45 min.", "r²SCAN+U search for the lowest filling of the orbitals, 2 runs (20 atoms, 12 k-points, spin-polarised, light settings): 65 to 84 s each on 4 vCPUs (Intel Xeon).", "r²SCAN+U relaxation, 5 runs (spin-polarised): from 76 s (20 atoms, 180 k-points, 5 steps) to 23 min (40 atoms, 256 k-points, 15 steps) on 16 vCPUs (Intel Xeon), summing to 44 min.", "r²SCAN+U single point, 3 runs (40 atoms, 72 k-points, spin-polarised, light settings): 1.7 to 2.6 min each on 16 vCPUs, summing to 6.4 min.", "r²SCAN+U single point with band energies, 2 runs (20 atoms, 512 k-points, spin-polarised): 1.7 min (bands at 5 k-points) and 3.9 min (bands at 301 k-points) on 16 vCPUs (Intel Xeon).", "Together these used 27 vCPU-hours."]}}